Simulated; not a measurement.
{"formula": "Sr2TaN3", "space_group": "C2/c", "property": "point defect", "of": {"defect": "C on N's site", "site": ["N", "4e", 0, 0.5822, 0.25]}, "method": {"name": "r²SCAN supercell at one k-point, searched from several starting structures in PBEsol, relaxed in VASP, given its energies by single points in our DFT code, corrected for its size, and set against HSE06's band edges", "program": "VASP 6.6.1 for the supercells' structures, with our DFT code for their energies, our DFT code for the band edges and the permittivity, and pydefect 0.10.1 for the correction", "known_error": "Twenty-four acceptors' levels were 0.26 eV from measured ones on average, and mostly too deep; formation energies were 0.5 eV off for Schottky and Frenkel pairs, nearly all in halides, and a like calculation of neutral oxygen vacancies was 0.8 eV off. All those tests but the oxygen vacancies' had VASP's energies for the supercells, and not our DFT code's. The cells weren't relaxed again in our DFT code, which would usually change the energies only slightly. A capture's relaxation and emission peak are more sensitive to that."}, "notes": ["The remaining notes are on the crystal's structure and ground state.", "The gap in r²SCAN is typically 20 to 30% too narrow, by our tests."], "caution": "Some of these results are doubtful; see the notes after them.", "structure": {"cell": {"a": 6.014, "b": 11.276, "c": 12.593, "beta": 92.23}, "sites": [["Sr", "8f", 0.2309, 0.116, 0.4234], ["Sr", "8f", 0.2445, 0.2013, 0.8594], ["Ta", "8f", 0.2347, 0.4982, 0.3364], ["N", "4e", 0, 0.5822, 0.25], ["N", "4e", 0, 0.9999, 0.25], ["N", "8f", 0.1714, 0.3373, 0.3745], ["N", "8f", 0.2117, 0.0934, 0.0411]], "relaxed_in": "r²SCAN", "starting_structure": "a measured one from the Crystallography Open Database"}, "values": {"host_band_gap_eV": 3.51, "stable_charges": null, "transition_levels": [{"charges": "+3/+2", "above_valence_band_eV": null, "below_conduction_band_eV": null}, {"charges": "+2/+1", "above_valence_band_eV": null, "below_conduction_band_eV": null}, {"charges": "+1/-1", "above_valence_band_eV": null, "below_conduction_band_eV": null}], "formation_energy_with_fermi_level_at_valence_band_top_eV": {"+3": null, "+2": -0.48, "+1": null, "0": 1.81, "-1": 2.71}, "formation_energy_with_fermi_level_in_mid_gap_eV": 0.95, "growth_for_these_energies": {"favours_the_defect": "most", "chemical_potentials_from_elements_at_0_K_eV": {"C": -0.29, "N": -2.35}, "in_equilibrium_with": ["elemental Sr", "solid Sr₂C₃ from our own calculations", "solid TaC from the Materials Project"]}, "unpaired_electrons": {"+3": null, "+2": 1, "+1": null, "-1": 0}, "capture_of_a_carrier": {"charge_before": 0, "captures": "electron", "zero_phonon_line_eV": 2.61, "relaxation_energy_eV": 0.38, "mean_phonon_energy_meV": 66, "huang_rhys_factor": null, "classical_barrier_to_nonradiative_capture_eV": null, "emission_peak_if_radiative_eV": 2.24, "emission_width_at_300_K_eV": 0.4}}, "ground_state": {"method": "r²SCAN", "program": "our DFT code", "energy_above_hull_meV_per_atom": 0, "magnetic_order": "none"}, "notes_on_the_results": {"notes": ["Charges from +3 to −1 were calculated, in a supercell of 72 atoms whose images lie 10.6 Å apart. There, at one mean-value k-point, away from Γ, VASP relaxed 21 defect structures with PBEsol, and then, with r²SCAN, the best at each charge that the defect held. A relaxation stops, often at its first step in the second functional, once it is predicted to gain under 4 meV more in the first or 8 meV in the second, and that gain is counted. One that runs out of steps may have up to 50 meV left. The size correction (after Kumagai and Oba) uses a static permittivity of 12.4 to 15.8 by axis. Of three sites it is on the one that is lowest at a charge of −1, by 0.07 and 0.69 eV in PBEsol. Its other charges were started only there, and on another site its levels may differ. Of the four sites that N has, only three were calculated.", "Aligned by the mean electrostatic potential, HSE06's valence-band top lies 0.46 eV below r²SCAN's, and its conduction-band bottom 0.17 eV above r²SCAN's, whose gap is 2.88 eV with the supercell's settings. These values leave out spin–orbit coupling, which hardly changes the ground state's gap. Unless it is said below, a deep level stays put while those edges move, so its depth changes by that edge's shift.", "The formation energies and levels are from single points in our DFT code with r²SCAN, at the same k-point, on the structures that VASP relaxed: the perfect cell's and the defect's at charges of +3, +2, +1, 0 and −1, and also as the trapped hole distorts it. The elements' energies are our DFT code's too, as the chemical potentials are. The structures, the spins, the orbitals that decide which states count and the relaxation that follows a capture are VASP's. So are r²SCAN's own gap and band edges above, and the energy by which the perfect crystal traps a carrier, which therefore compares only roughly with the energies here.", "At a charge of −1, it has 2 Ta at 2.05 Å, where N had 2 Ta at 1.99 Å. At a charge of +2, with one unpaired electron and 56% of the atoms' spin on one N and one C, it has 1 N at 1.35 Å and 2 Ta at 2.02 to 2.18 Å, where N had 2 Ta at 1.99 Å, and lies 0.5 Å off the site, and 2 N atoms have moved 1.2 to 1.4 Å towards the defect's site. At a charge of +3, with two unpaired electrons and 55% of the atoms' spin on one C and one N, it has 1 N at 1.31 Å and 1 Ta at 2.10 Å, where N had 2 Ta at 1.99 Å (of which 1 Ta is now 2.58 Å away), and lies 0.4 Å off the site, and one N atom has moved 1.5 Å towards the defect's site.", "At a charge of 0 the defect can capture an electron from the conduction-band bottom, which frees 2.61 eV. The atoms then move, by 1.7 amu^½ Å in mass-weighted distance, and give 0.38 eV to phonons, so the emission peaks at 2.24 eV. Of that relaxation, 0.19 eV is the correction for the cell's size, mostly for the ions' polarisation beyond it. The motion and its forces are only those within the cell. By the forces that set off that motion, the phonons' mean energy is 66 meV. That makes the band 0.37 eV wide at half its height in the cold, and 0.40 eV at 300 K. The classical barrier to capture and the Huang–Rhys factor are too sensitive to the small forces that were left on the initial structure to be given. Any error in HSE06's gap passes into these energies. This capture is at the level (0/−1), 0.90 eV above the valence-band top and 2.61 eV below the conduction-band bottom. That isn't among the levels above, since the state at a charge of 0 didn't come out stable. In that state, with one unpaired electron and 34% of the atoms' spin on one C, it has 2 Ta at 2.07 Å, where N had 2 Ta at 1.99 Å. Stiff modes rule the phonons' mean energy, so a Huang–Rhys factor made from it would be a lower bound. The electron is taken from its band's edge, though by this method it first traps itself in this crystal, by perhaps 0.22 eV, which would lower the zero-phonon line by as much. In our tests in GaN, this method's emission peaks were 0.15 to 0.9 eV too low.", "Where this defect's charge is +3, an atom has left its site, or a carrier lies some way off, so the defect has no clear centre. The size correction's point charge is then put at whichever of several places, among the defect's parts, makes the correction largest. One point charge describes so extended a defect only roughly, so that energy and its levels are less sure.", "The closed shell at a charge of +1 came out unstable beside a stable open one, from whose structure it wasn't started. So a lower form or spin of it may have been missed, and its energy and levels aren't settled.", "N₂ is taken as no richer than at 1000 K and 1 bar, and all else is at 0 K. With the Fermi level near enough to the valence-band top, or less than 0.80 eV below the conduction-band bottom, its energy is below zero, so it would form until it had pushed the Fermi level back.", "Its structure at a charge of +1 isn't described here, and may differ by bonds that are broken or made. Each charge's spin was chosen at a k-point that splits degenerate levels, and in PBEsol unless another came close there, so a higher one may be the true one. Only the nearest neighbours are listed, so longer bonds may be left out. HSE06 often makes so wide a gap too narrow, by a few tenths of an eV or, in the widest, by over 2 eV, so levels may lie further from one edge or both than is given, and one just inside the true gap may be missed. The edges' error also passes into the formation energies of charged states, and of those with a shallow or localised carrier.", "With two or more holes, this defect may have a lower structure than the search found, since the atoms around it can then bond or move in more ways than were tried. So the values that this is likeliest to change aren't given, and the others are for the structures that were found.", "The remaining notes are on the crystal's structure and ground state.", "An estimate puts this formula's other structure higher. It rests on a stored DFT result in our DFT code's r²SCAN+rVV10, shifted by a fit to the scale of our DFT code's r²SCAN. Only the shift depends on a structure that a learned potential relaxed."]}, "run_times": {"this_property": ["Our DFT code, r²SCAN single point, 8 runs: from 15 s (72 atoms, 1 k-point) to 73 s (72 atoms, 1 k-point, spin-polarised) on 4 vCPUs, summing to 6.0 min.", "Our DFT code, HSE06 single point with band energies (24 atoms, 24 k-points, bands at 6 k-points): 3.8 min on 16 vCPUs (AMD EPYC).", "Our DFT code, r²SCAN single point with band energies (24 atoms, 50 k-points, bands at 4 k-points): 10 s on 16 vCPUs (AMD EPYC).", "Our DFT code, r²SCAN single point with band energies (24 atoms, 50 k-points, bands at 13 k-points): 24 s on 4 vCPUs (Intel Xeon).", "Our DFT code, r²SCAN DFPT Γ-point phonons, permittivity and Born charges with their ground state (24 atoms, 40 k-points, further k-points of its own for the field's response): 67 s on 16 vCPUs (AMD EPYC).", "pydefect, finite-size charge corrections, 31 runs: 2 to 5 s each on 4 vCPUs, summing to 88 s.", "Its runs, timed or not, include those on the perfect crystal, and any on an element, but not those behind its hull of competing phases."]}}